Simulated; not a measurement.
{"molecule": "MnO3", "what": "The cross section and rate for the ionisation of manganese trioxide by electrons, with its polarisability, in the gas", "formula": "MnO3", "about": "Each species is calculated as one molecule in vacuum, in its lowest form found. Molecules are chosen to fill series, and some have never been made.", "series": ["The ions of MO3, in the gas", "The ions of MnOₙ, in the gas"], "method": {"structure": "The lowest form found of the neutral, a doublet, from starts that the learned potential OrbMol-v2 proposed. It was relaxed in ωB97X-D3(BJ), in PySCF.", "cross_section": "The binary-encounter-Bethe (BEB) model of Kim and Rudd (Phys. Rev. A 50, 3954), a formula with no fitted constant, on the binding and kinetic energies of Hartree–Fock orbitals from PySCF 2.15.1. Those are in def2-TZVP. The level with the largest share (66%) of the orbital that ωB97X-D3(BJ)'s ion lacks is moved to ωB97M-V's vertical ionisation energy, as is any that lies above that, and the others keep Hartree–Fock's energies, which are often too deep. The rates depend strongly on those levels, so they're rougher than the peak. It's the total over all the ions that a collision gives, but leaves out excitation followed by autoionisation. Orbitals of like energies are listed together. Atoms beyond Ne have that basis uncontracted, and SBKJC core potentials, after Huo and Kim (Chem. Phys. Lett. 319, 576). Ionisation from those cores is left out.", "on_G₀W₀'s_levels": "The same sum, on ωB97X-D3(BJ)'s orbitals in that basis, with their binding energies from PySCF's G₀W₀ (density-fitted, by analytic continuation), and with no level moved. Each estimates a band of the photoelectron spectrum, without spin–orbit coupling, though beyond about 20 eV a real band often breaks up into satellites. Levels that DFT puts deeper than 40 eV only keep DFT's energies, and are marked so. A level's make-up is Löwdin's, in the free atoms' orbitals. Each spin has levels of its own, which only roughly stand for the ion's multiplets.", "dipole_and_polarisability": "ωB97M-V without its VV10 term, in PySCF, with all electrons in x2c-TZVPPall and diffuse functions. The polarisability is the electronic part alone, from the dipole in small static fields."}, "checks_against_measurements": ["On 1 measured peak cross section of a transition metal's compound, BEB on Hartree–Fock's levels is off by 0.30 Å² (2.0%), but that is too few to judge. BEB on G₀W₀'s levels is off by 9.7%.", "The rates, and the cross sections away from the peak, aren't checked.", "On 23 measured first photoelectron bands of transition metals' compounds (mostly closed shells), G₀W₀ is off by a mean of 0.25 eV (2.6%) and at most 0.7 eV, which passes the limit of 5% that was set beforehand. Their deeper levels aren't checked.", "On 16 measured polarisabilities (of hydrides, halides, three metallocenes and OsO4), ωB97M-V is off by a mean of 0.31 Å³ (3.6%), which passes the limit of 6% that was set beforehand, as do its trends. It had no case like this one, so this counts as unchecked."], "doubts": ["Some of these results are doubtful; see the notes after them."], "vertical_ionisation_energy_eV": {"ωB97M-V": 12.32, "PBE0-D3(BJ)": 12.31, "r²SCAN-D4": 11.84, "B2GP-PLYP-D3(BJ)": 16.56, "CCSD(T)": 12.03}, "Hartree–Fock_orbitals_[binding_eV,kinetic_eV,electrons]": [[12.9, 52.4, 1], [13.8, 53.1, 1], [14.4, 67.0, 1], [14.8, 67.5, 1], [15.0, 76.8, 1, "moved to the ionisation energy"], [15.5, 67.2, 2], [15.8, 67.4, 2], [16.9, 97.9, 4], [17.5, 73.7, 1], [19.0, 83.9, 2], [19.5, 93.9, 2], [22.3, 168.1, 1], [35.8, 88.2, 4], [36.7, 81.8, 2], [72.9, 96.4, 1], [74.4, 93.6, 2], [76.8, 95.4, 3], [112.2, 51.8, 1], [114.7, 52.1, 1], [562.5, 794.7, 6]], "BEB_cross_section_Å²": {"15 eV": 0.161, "20 eV": 1.1, "30 eV": 3.04, "50 eV": 5.08, "70 eV": 5.91, "100 eV": 6.28, "200 eV": 5.74, "500 eV": 3.8, "1000 eV": 2.43}, "its_peak": {"eV": 110, "Å²": 6.3}, "BEB_rate_coefficient_for_Maxwellian_electrons_m³_per_s": {"kT = 2 eV": {"value": 2.9e-17, "with_the_methods'_highest_and_lowest_ionisation_energies": [8.1e-18, 3.1e-17]}, "kT = 3 eV": {"value": 4e-16, "with_the_methods'_highest_and_lowest_ionisation_energies": [1.8e-16, 4.2e-16]}, "kT = 5 eV": {"value": 4e-15, "with_the_methods'_highest_and_lowest_ionisation_energies": [2.4e-15, 4.1e-15]}, "kT = 10 eV": {"value": 2.9e-14, "with_the_methods'_highest_and_lowest_ionisation_energies": [2.2e-14, 2.9e-14]}}, "on_G₀W₀'s_levels": {"G₀W₀_levels_[binding_eV,kinetic_eV,electrons,make-up]": [[12.2, 68.8, 1, "100% O 2p"], [12.2, 96.4, 1, "57% O 2p, 31% Mn 3d"], [12.5, 69.3, 1, "100% O 2p"], [12.9, 56.5, 1, "96% O 2p"], [13.3, 68.6, 4, "97% O 2p"], [13.6, 60.0, 1, "98% O 2p"], [15.1, 87.9, 3, "66% O 2p, 32% Mn 3d"], [15.4, 112.9, 2, "60% Mn 3d, 39% O 2p"], [15.8, 136.8, 1, "59% Mn 3d, 32% O 2p"], [16.3, 95.3, 2, "55% O 2p, 38% Mn 3d"], [16.6, 104.5, 2, "49% O 2p, 44% Mn 3d"], [29.7, 90.3, 4, "90% O 2s"], [30.5, 82.9, 2, "79% O 2s"], [62.9, 93.2, 3, "98% Mn 3p", "DFT's"], [64.7, 93.9, 3, "98% Mn 3p", "DFT's"], [96.5, 51.1, 2, "96% Mn 3s", "DFT's"], [525.4, 793.9, 6, "100% O 1s", "DFT's"]], "BEB_cross_section_Å²": {"15 eV": 0.41, "20 eV": 1.84, "30 eV": 4.04, "50 eV": 6.35, "70 eV": 7.22, "100 eV": 7.59, "200 eV": 6.83, "500 eV": 4.48, "1000 eV": 2.85}, "its_peak": {"eV": 105, "Å²": 7.59}, "BEB_rate_coefficient_for_Maxwellian_electrons_m³_per_s": {"kT = 2 eV": 5.8e-17, "kT = 3 eV": 7.1e-16, "kT = 5 eV": 6.2e-15, "kT = 10 eV": 4e-14}, "agreement": "Its first level, at 12.16 eV, is 1% below ωB97M-V's vertical ionisation energy. Its peak is 20% above that on Hartree–Fock's levels, and its rate at kT = 3 eV is 77% above theirs."}, "in_ωB97M-V": {"dipole_moment_D": 0.0, "mean_polarisability_Å³": 5.97}, "atoms_in_ωB97X-D3(BJ)_Å": "Mn 0.000 0.000 0.000; O 0.355 -1.512 0.062; O -1.425 0.446 -0.430; O 1.070 1.065 0.369", "notes_on_the_results": {"doubts": ["The double hybrid lies 4.25 eV outside the other functionals' range for the vertical ionisation energy. Either side may be wrong, as where one determinant describes a species badly.", "In the reference determinant of CCSD(T), MnO3 is a mixture of spins (⟨S²⟩ is 1.66, against 0.75 for a pure doublet), which makes CCSD(T) less sure.", "In the reference determinant of CCSD(T), MnO3⁺ at the neutral's structure is a mixture of spins (⟨S²⟩ is 1.43, against 0.00 for a pure singlet), which makes CCSD(T) and B2GP-PLYP-D3(BJ) less sure.", "In B2GP-PLYP-D3(BJ), MnO3⁺ at the neutral's structure slid away from the electronic state that it started in."]}, "run_times": ["ωB97X-D3(BJ) relaxations of a neutral species, with its vibrations, and its single points in four functionals and with spin–orbit coupling, and its ions at that structure, its Hartree–Fock orbitals and its dipole in small fields, in PySCF (4 atoms): 556 s on 4 vCPUs (AMD EPYC).", "ωB97X-D3(BJ) single points of a neutral and its cation, with the neutral's Hartree–Fock orbitals and G0W0 levels, in PySCF (4 atoms): 90 s on 4 vCPUs (AMD EPYC)."]}